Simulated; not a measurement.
{"formula": "Rb2TcI5Br", "space_group": "I4mm", "property": "Bader charges", "method": {"name": "r²SCAN+rVV10, with Bader's analysis of the density", "program": "our DFT code", "known_error": "In our tests on over 100 crystals, our DFT code's and VASP's mean charges of an element differed by 0.01 e in the median, and by about 0.3 e at most, in perchlorates, where our DFT code's match a calculation with all the electrons."}, "notes": ["A Bader charge is not an oxidation state: in a salt it's usually smaller, and in an alloy it also counts how the atoms share the space.", "Our own script averages the atoms' charges, and gives any maximum of the density on a bond between two like atoms of a non-metal or metalloid to those atoms.", "The values leave out spin–orbit coupling.", "The remaining notes are on the crystal's structure and ground state.", "Without a U, the gap in r²SCAN+rVV10 of a compound with moments on an open d shell can be several times too narrow.", "With spin–orbit coupling a gap in r²SCAN+rVV10 is usually too narrow, so it needn't be nearer the real one than the gap without.", "r²SCAN+rVV10 can choose the wrong magnetic order, or give one to a crystal that really has none."], "structure": {"cell": {"a": 7.937, "c": 10.959}, "sites": [["Rb", "4b", 0, 0.5, 0], ["Tc", "2a", 0, 0, 0.2473], ["I", "2a", 0, 0, 0.495], ["I", "8c", 0.2441, 0.2441, 0.2496], ["Br", "2a", 0, 0, 0.0162]], "relaxed_in": "r²SCAN+rVV10", "starting_structure": "a calculated one from the Alexandria database"}, "values": {"mean_charges_e": {"Rb": 0.86, "Tc": 1.1, "I": -0.45, "Br": -0.55}, "mean_basin_volumes_Å3": {"Rb": 30.2, "Tc": 15.5, "I": 46.0, "Br": 39.0}}, "ground_state": {"method": "r²SCAN+rVV10", "program": "our DFT code", "energy_above_hull_meV_per_atom": 6, "magnetic_order": "antiferromagnetic"}, "run_times": {"this_property": ["Our DFT code, r²SCAN+rVV10 single point with Bader charges (18 atoms, 64 k-points, spin-polarised): 1.9 min on 16 vCPUs (Intel Xeon)."]}}